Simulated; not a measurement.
{"formula": "Ca2(CN2)Cl2", "space_group": "C2/m", "property": "effective masses", "method": {"name": "r²SCAN without spin–orbit coupling or phonons, as the bare bands' conductivity masses, averaged over each edge's carriers at 300 K", "program": "The DFT code and BoltzTraP2 26.3.1", "known_error": "In our tests against HSE06 with spin–orbit coupling, r²SCAN's mean masses were 8% off for the electrons of 12 semiconductors and 13% off for the holes of nine, which were mostly too light."}, "notes": ["A carrier's mass is the harmonic mean over directions.", "The distance to the next band is the least at one k-point, among the states within 0.1 eV of the edge.", "Coordinates of k are in the reciprocal axes of the conventional cell.", "The remaining notes are on the crystal's structure and ground state.", "The gap in r²SCAN is typically 20 to 30% too narrow, by our tests."], "structure": {"cell": {"a": 9.352, "b": 3.984, "c": 6.937, "beta": 98.21}, "sites": [["Ca", "4i", 0.3137, 0, 0.2273], ["C", "2a", 0, 0, 0], ["N", "4i", 0.1185, 0, 0.9437], ["Cl", "4i", 0.3727, 0, 0.6469]], "relaxed_in": "r²SCAN", "starting_structure": "a calculated one, made by putting other elements into a structure from the Materials Project or the Crystallography Open Database and relaxing it with the learned potential PET-OMat"}, "values": {"electron_mass_mₑ": 1.5, "electron_masses_by_direction_mₑ": {"at 7° from [10−1]": 1.3, "at 10° from [101]": 1.4, "along b": 2.1}, "electron_density_of_states_mass_mₑ": 4.1, "effective_density_of_conduction_states_at_300_K_per_cm3": 2.1e+20, "conduction_bottom_at": "near k = (0.65, 0.39, 0.38)", "distance_to_the_next_conduction_band_eV": 0.39, "hole_mass_mₑ": 2.2, "hole_masses_by_direction_mₑ": {"at 4° from a": 0.95, "along b": 4.0, "at 4° from the normal to the ab plane": 18}, "hole_density_of_states_mass_mₑ": 4.4, "effective_density_of_valence_states_at_300_K_per_cm3": 2.3e+20, "valence_top_at": "zone-boundary point k = (1, 0, −0.5)", "distance_to_the_next_valence_band_eV": 0.02}, "ground_state": {"method": "r²SCAN", "program": "dft", "energy_above_hull_meV_per_atom": 0, "magnetic_order": "none"}, "run_times": {"this_property": ["r²SCAN single point with band energies, 2 runs (7 atoms, 72 k-points): 4 s (bands at 2 k-points) and 10 s (bands at 124 k-points) on 4 vCPUs (Intel Xeon).", "r²SCAN single point with band energies, 4 runs (7 atoms, 72 k-points): from 3 s (bands at 281 k-points) to 7 s (bands at 320 k-points) on 16 vCPUs, summing to 16 s.", "BoltzTraP2, band interpolation and Boltzmann transport (7 atoms, 4 bands, 625 irreducible k-points): 9 s on 4 vCPUs (Intel Xeon).", "Together these used 5.8 vCPU-minutes."]}}